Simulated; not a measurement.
{"material": "MoB", "structure_type": "space group I4_1/amd", "space_group": "I4_1/amd (141)", "method": "Plane-wave PAW DFT, on a perfect, fully ordered crystal. r²SCAN, PBEsol and RPBE each relaxed it at 0 K within its space group, and searched its primitive cell for a lower electronic or magnetic state. Each keeps its own lattice. The main method is r²SCAN, whose lattice and moments any further method takes, with no such search. Spin–orbit coupling is left out unless it's named. Each film or square line is a flawless single crystal at 295 K, with the bulk's bands, and with walls that are assumed to scatter every electron diffusely. Grain boundaries, liners, surface states and confinement are left out, so the narrowest widths only show that model's limit. It's solved in the relaxation-time approximation, in which each state takes the transport time of the nearest patch of the Fermi surface in the bulk's full Boltzmann solution for scattering by phonons. A mean is over 192 evenly spread orientations, as for long grains in series.", "lab_check": "This model passed its lab check on elemental metals' films. With diffuse faces the main method differed from 16 measured rises in resistivity of thin single-crystal films, of 6 elemental metals and nearly all from one laboratory, by 39% on average (12 too low), where our limit for passing is 50%, and gave about half of the one magnet's. It differed from 12 less certain values by a factor of 1.5 on average. An earlier study of this model missed a stricter limit on more films. Lines are unchecked. No compound has a firm check.", "conventional_cell_by_method": {"r²SCAN": {"a_A": 3.1157, "c_A": 16.9592}, "PBEsol": {"a_A": 3.1027, "c_A": 16.8818}, "RPBE": {"a_A": 3.1386, "c_A": 17.0889}}, "primitive_cell_in_r²SCAN": {"vectors_A": [[-1.5578, 1.5578, 8.4796], [1.5578, -1.5578, 8.4796], [1.5578, 1.5578, -8.4796]], "fractional_sites": [["Mo", 0.1969, 0.1969, 0.0], ["Mo", 0.9469, 0.4469, 0.5], ["Mo", 0.5531, 0.0531, 0.5], ["Mo", 0.8031, 0.8031, 0.0], ["B", 0.3447, 0.3447, 0.0], ["B", 0.0947, 0.5947, 0.5], ["B", 0.4053, 0.9053, 0.5], ["B", 0.6553, 0.6553, 0.0]]}, "largest_difference_from_a_fuller_solution_on_the_Cartesian_axes_at_5_to_20_nm_percent": {"r²SCAN": 1.0, "PBEsol": 1.0, "RPBE": 1.0, "r²SCAN with spin–orbit coupling": 0.9}, "widths_nm": [2, 3, 4, 5, 7, 10, 15, 20, 30, 50], "mean_resistivity_uohm_cm": {"r²SCAN": {"bulk": 13.4, "film": [37.4, 30.1, 26.2, 23.8, 20.9, 18.6, 16.8, 15.9, 15.0, 14.4], "line": [66.2, 48.8, 40.0, 34.6, 28.4, 23.8, 20.2, 18.4, 16.6, 15.3]}, "PBEsol": {"bulk": 13.2, "film": [36.7, 29.6, 25.7, 23.4, 20.5, 18.3, 16.5, 15.6, 14.7, 14.1], "line": [65.2, 48.0, 39.3, 34.0, 27.9, 23.3, 19.8, 18.0, 16.3, 15.0]}, "RPBE": {"bulk": 14.8, "film": [39.2, 31.7, 27.8, 25.3, 22.3, 20.0, 18.2, 17.3, 16.4, 15.7], "line": [68.2, 50.5, 41.6, 36.1, 29.9, 25.2, 21.5, 19.7, 18.0, 16.6]}, "r²SCAN with spin–orbit coupling": {"bulk": 13.9, "film": [38.1, 30.8, 26.8, 24.4, 21.4, 19.1, 17.3, 16.4, 15.5, 14.8], "line": [67.2, 49.6, 40.7, 35.3, 29.0, 24.3, 20.7, 18.8, 17.1, 15.7]}}, "least_and_most_of_the_orientations_tried_in_r²SCAN_uohm_cm": {"film": {"5 nm": [18.8, 30.8], "10 nm": [15.4, 23.6], "20 nm": [13.6, 19.8]}, "line": {"5 nm": [26.1, 46.8], "10 nm": [19.0, 31.0], "20 nm": [15.4, 23.3]}}, "by_top_face_in_r²SCAN_uohm_cm": {"(001), with the current along [100]": {"film": {"5 nm": 19.0, "10 nm": 15.6, "20 nm": 13.7}, "line": {"5 nm": 30.1, "10 nm": 20.9, "20 nm": 16.2}}, "(001), with the current at right angles to [100]": {"film": {"5 nm": 19.0, "10 nm": 15.6, "20 nm": 13.7}, "line": {"5 nm": 30.1, "10 nm": 20.9, "20 nm": 16.2}}, "(100), with the current along [010]": {"film": {"5 nm": 22.1, "10 nm": 17.2, "20 nm": 14.5}, "line": {"5 nm": 30.1, "10 nm": 20.9, "20 nm": 16.2}}, "(100), with the current at right angles to [010]": {"film": {"5 nm": 30.5, "10 nm": 23.6, "20 nm": 19.8}, "line": {"5 nm": 46.5, "10 nm": 30.9, "20 nm": 23.2}}, "(110), with the current along [1-10]": {"film": {"5 nm": 18.8, "10 nm": 15.4, "20 nm": 13.6}, "line": {"5 nm": 26.1, "10 nm": 19.0, "20 nm": 15.4}}, "(110), with the current at right angles to [1-10]": {"film": {"5 nm": 30.8, "10 nm": 23.6, "20 nm": 19.8}, "line": {"5 nm": 46.8, "10 nm": 31.0, "20 nm": 23.3}}, "(101), with the current along [010]": {"film": {"5 nm": 22.2, "10 nm": 17.2, "20 nm": 14.5}, "line": {"5 nm": 30.2, "10 nm": 21.0, "20 nm": 16.3}}, "(101), with the current at right angles to [010]": {"film": {"5 nm": 30.5, "10 nm": 23.4, "20 nm": 19.7}, "line": {"5 nm": 45.7, "10 nm": 30.5, "20 nm": 23.0}}, "(111), with the current along [1-10]": {"film": {"5 nm": 18.9, "10 nm": 15.5, "20 nm": 13.6}, "line": {"5 nm": 26.1, "10 nm": 19.1, "20 nm": 15.4}}, "(111), with the current at right angles to [1-10]": {"film": {"5 nm": 30.3, "10 nm": 23.4, "20 nm": 19.7}, "line": {"5 nm": 46.3, "10 nm": 30.8, "20 nm": 23.1}}}, "mean_resistivity_of_a_10_nm_line": {"range_across_methods_as_percent_of_their_mean": 7.6, "over_copper's_in_the_same_functional": {"r²SCAN": 2.93, "PBEsol": 2.91, "RPBE": 2.9, "r²SCAN with spin–orbit coupling": 2.99}}, "mean_resistivity_of_a_5_nm_line": {"range_across_methods_as_percent_of_their_mean": 6.0, "over_copper's_in_the_same_functional": {"r²SCAN": 2.39, "PBEsol": 2.37, "RPBE": 2.34, "r²SCAN with spin–orbit coupling": 2.43}}, "run_times": ["r²SCAN relaxation of the crystal, with a search for lower electronic states, in the DFT code (8 atoms): 700 s on 32 vCPUs (AMD EPYC 9755).", "PBEsol relaxation of the crystal, with a search for lower electronic states, in the DFT code (8 atoms): 403 s on 32 vCPUs (Intel Xeon).", "RPBE relaxation of the crystal, with a search for lower electronic states, in the DFT code (8 atoms): 626 s on 32 vCPUs (Intel Xeon).", "r²SCAN phonons and phonon-limited resistivity, in the DFT code (8 atoms): 14,974 s on 32 vCPUs (AMD EPYC 9755).", "PBEsol phonons and phonon-limited resistivity, in the DFT code (8 atoms): 174 s on one H100.", "RPBE phonons and phonon-limited resistivity, in the DFT code (8 atoms): 8,069 s on 32 vCPUs (AMD EPYC 9755).", "phonons and phonon-limited resistivity in the DFT code, with no result as it passed its time limit: 43,204 s on 32 vCPUs (Intel Xeon).", "r²SCAN with spin–orbit coupling phonons and phonon-limited resistivity, in the DFT code (8 atoms): 3,036 s on one H100."]}